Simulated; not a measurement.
{"fragment": "H", "formula": "H", "covered_by": "CO*, 6 in the cell, or 6.2 a nm²", "face": "CsCl-type RuSi(110)", "about": "Part of a network of reactions for the thermal atomic layer deposition of RuSi on itself. The slab was cut from the crystal at rev-vdW-DF2's lattice (a = 2.931 Å), and is 6.3 Å thick, with its lowest 50% of atoms held and Ru and Si outermost. In rev-vdW-DF2 it had the lowest surface energy of 8 endings of 5 low-index faces that aren't polar, each in its smallest cell, at chemical potentials midway between those of the film's equilibria with its two neighbouring solids. In rev-vdW-DF2's tests of this slab with Cl, CO and an adatom, a finer k-mesh than the energies' moved an energy of adsorption by up to 0.03 eV (1.5%), a wider cell (where the site was the same) by 0.02 eV (1.1%), and more held layers by 0.04 eV (2.2%), where the percentages are of those energies' mean size. The film is taken to be this form of the crystal, though it may grow in another, or be amorphous.", "method": "Plane-wave PAW DFT in our DFT code. rev-vdW-DF2 made the structures and vibrations, from starts that learned potentials proposed, and r²SCAN+rVV10, optB88-vdW and RPBE are single points on those structures. optB88-vdW is close kin to rev-vdW-DF2, so their agreement shows little. RPBE has no dispersion, so it binds large fragments too weakly, to the slab and to each other. A star marks what is adsorbed. Energies are electronic, with no zero-point energy unless they say so. PET-MAD ran with D3 dispersion. The slab is Ru32Si32, with its lowest 32 atoms held, in a cell of 0.97 nm² by 22.5 Å, with a dipole correction. Its k-mesh is 2×2 shifted for structures and 3×3 for energies, which are extrapolated from a Gaussian smearing of 0.2 eV. Each energy had a search for lower electronic states. rev-vdW-DF2's also tested for a magnet, and the other methods have spin only where it found one. In a bond or a structure the slab's atoms are marked (s) and the layer's (l), and z is from the slab's highest atom under the layer alone. Atoms count as bonded within 1.22 times the sum of their covalent radii plus 0.1 Å, and hollows of different stacking aren't told apart. Wavenumbers are with the slab held still, so by the reduced mass the stretch of a bond to one of its atoms is too low, by up to about half where that atom is much the lighter. The layer is held still too, so the stretch of a heavy atom's bond to one of its light atoms can be several times too low. The layer's copies are spectators, and whatever the equation names is added to them. Every structure has that same count, which stay whole on the slab but are arranged anew, and its energy is taken against the layer alone, as its own search arranged it, which needn't be the lowest way. What is added can squeeze the spectators into the rest of a small cell, which can cost more than on a wide face at this coverage. Only a metal atom that is added, bare or in a complex, may bond to spectators, and not if one of its ligands is their like. Any other bond to one counts as another species, and so as another step. Whether such a layer would form, or last at a process's temperature, isn't tested here.", "the_layer_alone_in_rev-vdW-DF2": {"copies_by_their_bonds": {"C to 1 Ru": 6}}, "known_errors": ["Against 9 binding energies of H, O and small molecules on Ru, Rh and Ir, derived from measurements, the mean absolute error was 0.33 eV (29% of the mean size) in rev-vdW-DF2, 0.49 (43%) in r²SCAN+rVV10, 0.33 (29%) in optB88-vdW and 0.29 (25%) in RPBE. In rev-vdW-DF2, all of them were too strong. RPBE's error is mostly that of NH₃ and two alkanes, which it binds too weakly or not at all. In rev-vdW-DF2, 7 differences between them of over 0.2 eV (0.61 on average) were 25% off, and 100% had the right sign. So rev-vdW-DF2 missed our pass mark (0.2 eV and 25%, with differences under 50% off and 85% right in sign). Trends between faces are barely tested. No measured case had a halogen, a precursor or a large ligand, or was on Mo or a compound.", "That check is of clean faces. Among spectators only two values were checked, water's binding among O on Ru and CO's barrier to burning among O on Rh (with 0.44 of a layer, against the measured 0.5), and the mean absolute error was 0.18 eV (20% of the mean size) in rev-vdW-DF2, 0.33 (37%) in r²SCAN+rVV10, 0.18 (21%) in optB88-vdW and 0.27 (30%) in RPBE. These are too few for a pass.", "A lower arrangement may exist. A fragment that is no step's reactant has seldom had such a start.", "Of 161 random states and tops on covered faces, a search twice as long from another seed found one lower by over 0.1 eV for 29 (18%), by 1.12 eV at most, and only a higher one for 25. It found one for 1 of the 2 that had none.", "In 14 random cases with no spin in the narrower cells, VASP's r²SCAN+rVV10 gave the saddles' heights over their two ends within 0.008 eV of this program's on average (1.0% of their mean size), and 0.04 eV at worst."], "search": "The learned potential PET-MAD relaxed 72 starts, and then 32 changes to the lowest. Some were set aside, as it bonded to a spectator (10 starts). Another learned potential relaxed the lowest again. DFT relaxed 5 of the proposed structures.", "reaction": "0.5 H2(g) → H*", "its_energy_eV": {"covered": {"rev-vdW-DF2": -0.2, "r²SCAN+rVV10": -0.3, "optB88-vdW": -0.15, "RPBE": -0.01, "range": "0.29 eV, 176% of their mean size (0.15 eV without RPBE)", "signs": "too near zero to tell"}, "clean": {"rev-vdW-DF2": -0.22, "r²SCAN+rVV10": -0.28, "optB88-vdW": -0.19, "RPBE": -0.09}}, "rise_from_the_clean_face_eV": {"rev-vdW-DF2": 0.03, "r²SCAN+rVV10": -0.02, "optB88-vdW": 0.04, "RPBE": 0.09, "range": "0.11 eV, of values near zero (0.06 eV without RPBE)", "signs": "too near zero to tell"}, "in_rev-vdW-DF2": {"bonded": "H to 1 Ru", "bonded_on_the_clean_face": "H to 1 Ru", "bonds_to_the_slab_Å": {"H1–Ru(s)": [1.64]}, "bader_charge_e": -0.16, "work_function_eV": {"the_layer_alone": 5.67, "with_it": 5.7}, "wavenumbers_cm-1": "263 681 1842", "to_the_nearest_spectators_Å": ["H1–C(l) 2.82", "H1–C(l) 2.82", "H1–C(l) 3.97"], "structure_Å": "H1 0.00 0.00 1.44; Ru(s) 0.24 -0.17 -0.18; C(l) 1.86 2.08 1.87; C(l) -1.34 -2.45 1.87; C(l) -3.22 2.28 1.88"}, "run_times": ["a search for a fragment's layers with the learned potential PET-MAD (92 atoms): 1,372 s on 16 vCPUs (AMD EPYC).", "anneals by molecular dynamics, and relaxations with a learned potential, and not DFT (76 atoms): 104 s on one shared H100.", "relaxations with a learned potential, and not DFT, 2 runs (76 to 77 atoms): 1 to 2 s each on one shared H100.", "rev-vdW-DF2 relaxation of a slab in our DFT code, 10 runs (76 to 77 atoms): 54 to 306 s each on 16 vCPUs (AMD EPYC, Intel Xeon).", "rev-vdW-DF2 single point on a slab in our DFT code, with a search for lower electronic states, 3 runs (76 to 77 atoms): 23 to 251 s each on 16 vCPUs (AMD EPYC, Intel Xeon).", "a search for a fragment's poses with the learned potential PET-MAD (65 atoms): 61 s on 16 vCPUs (AMD EPYC).", "a search for a fragment's poses among spectators with the learned potential PET-MAD (77 atoms): 202 s on 16 vCPUs (Intel Xeon).", "r²SCAN+rVV10 single point on a slab in our DFT code, with a search for lower electronic states, 2 runs (76 to 77 atoms): 113 to 205 s each on 16 vCPUs (AMD EPYC, Intel Xeon).", "optB88-vdW single point on a slab in our DFT code, with a search for lower electronic states, 2 runs (76 to 77 atoms): 32 to 42 s each on 16 vCPUs (AMD EPYC).", "RPBE single point on a slab in our DFT code, with a search for lower electronic states, 2 runs (76 to 77 atoms): 21 to 30 s each on 16 vCPUs (AMD EPYC).", "rev-vdW-DF2 force constants of an adsorbate by finite differences in our DFT code (77 atoms): 136 s on 16 vCPUs (Intel Xeon)."]}